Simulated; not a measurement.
{"property": "adsorption energy", "adsorbate": "TiI4", "adsorbate_name": "titanium tetraiodide", "adsorbate_formula": "I4Ti", "surface": "a free monolayer of MoS₂", "series": ["Adsorption of compounds of Ti on a free monolayer of MoS₂, changing the ligands", "Adsorption of the compounds MI4 on a free monolayer of MoS₂, changing the central atom M"], "definition": "The energy of the slab with one adsorbate, less those of the relaxed clean slab and the free adsorbate, so that a negative one means binding. It has no zero-point, thermal or spin–orbit term.", "method": "Plane-wave PAW DFT, with a dipole correction and Gaussian smearing of 0.01 eV, extrapolated to none. r²SCAN+rVV10 relaxed the slabs at a cutoff of 570 eV with a shifted 2×2 mesh. rev-vdW-DF2, RPBE-D3, HSE06-D3 and ωB97M-V are self-consistent single points on those structures, at 510 eV (570 for ωB97M-V). D3 is the dftd3 library's, with zero damping for RPBE and Becke–Johnson damping for HSE06. The free adsorbate is in a box, at Γ. The DFT code's cutoffs are the middle of a smooth edge, and its single points have its search for lower electronic states. The slab's runs have no spin, and that with the adsorbate was tested for a magnetic state.", "slab": "The sheet has the bulk crystal's lattice, and one atom is held so that it can't drift. Its cell has 32 S and 16 Mo, and one adsorbate on one side, which is 0.72 per nm².", "search": "The learned potential PET-MAD with D3 and another learned potential proposed poses from 208 starts and 48 further moves. DFT took a few steps in 10 trials, and went on to relax 4. The search was for the whole molecule, and didn't look for its reactions, whose products may lie much lower. Starts were put in contact, so a barrier may lie between the gas and a structure here.", "known_errors": "Against 9 measured energies of hydrocarbons, N₂ and CO on graphite or graphene, r²SCAN+rVV10 passed our check. It missed them by 0.01 eV on average (3% of their mean), and changes between like cases by 0.02 eV (7%). The other methods' errors in the energies were 6% in rev-vdW-DF2 and 6% in RPBE-D3. None of those adsorbates had I or Ti, so this case counts as unchecked. In 76 adsorptions of molecules on silicon and, less often, its oxide and nitride, mostly weak ones, the mean differences from our values corrected to CCSD(T) were 8% (0.05 eV) for r²SCAN+rVV10, 10% for rev-vdW-DF2, 12% for ωB97M-V, 15% for RPBE-D3 and 17% for HSE06-D3. In 70 random cases, two searches that were at least as thorough as this one differed by over 0.05 eV in five (by up to 1.2 eV, or about 50%), and in a sixth only one of them found a minimum with the molecule whole. So a lower structure is missed in a few per cent or more. In 25 cases, 1.3 to 2 times the area moved the energy by 0.02 eV on average (1%), and 0.19 at most. In 27 cases on nine crystalline faces, a slab half as thick again moved it by 0.01 eV on average (1%) and 0.08 at most, but on rutile TiO₂(110) the thickness moved it by up to 0.3 eV (12%).", "adsorption_energy_eV": {"r²SCAN+rVV10": -0.56, "rev-vdW-DF2": -0.56, "RPBE-D3": -0.69, "HSE06-D3": -1.09, "ωB97M-V": -0.7}, "agreement": "The 5 functionals agree on the sign. They span 0.53 eV, or 95% of r²SCAN+rVV10's value.", "log10_of_the_desorption_rate_per_s": {"about": "Only an estimate, which takes the binding energy for the barrier. Its prefactor of 1e16 per second is assumed, and could be off by two or three powers of ten. Each 0.1 eV of error in the energy is about another, and r²SCAN+rVV10 mostly binds too strongly, so the true rate is probably higher, and may lie outside the range. A reaction may come first.", "150 °C": {"r²SCAN+rVV10": 9, "range_over_the_functionals": [3, 9]}, "300 °C": {"r²SCAN+rVV10": 11, "range_over_the_functionals": [6, 11]}}, "in_r²SCAN+rVV10": {"geometry": {"about": "A bond here is a distance within 0.4 Å of the sum of two covalent radii, or 0.3 Å with H.", "binding": "No atom of it is within bonding distance of the surface, and it has no ordinary hydrogen bond.", "pair_that_comes_nearest_to_a_bond_ang": {"adsorbate I to surface S": 3.85}, "height_of_its_lowest_I_over_the_outermost_S_ang": 3.49, "its_most_changed_bonds_free_and_adsorbed_ang": {"I–Ti": [[2.542, 2.544], [2.542, 2.544], [2.542, 2.544], [2.542, 2.541]]}, "largest_move_in_the_slab_but_for_H_ang": {"Mo": 0.01}, "shortest_distance_to_its_periodic_images_ang": 8.54}, "parts_of_the_energy_eV": {"straining_the_slab": 0.0, "straining_the_adsorbate": 0.0, "joining_the_two_in_those_shapes": -0.56}, "rVV10's_term_within_the_whole_eV": -0.45, "bader_charges_e": {"net_on_the_adsorbate's_atoms": 0.04}, "dipole_of_the_free_adsorbate_debye": 0.01, "shift_of_the_vacuum_level_on_adsorption_eV": -0.05, "vibrations": {"about": "Harmonic and unscaled. The slab is fixed. Modes against the surface are rough, and those under 100 cm⁻¹ aren't listed.", "free_per_cm": [330, 329, 329, 162], "adsorbed_per_cm": [330, 325, 325, 162], "change_of_zero_point_energy_on_adsorption_eV": 0.01}, "structure": {"about": "In Å, from the slab's nearest atom, with z along the outward normal.", "cell_ang": [[12.693, 0.0, 0.0], [-6.346, 10.992, 0.0], [0.0, 0.0, 24.0]], "adsorbate": ["Ti -1.59 2.75 4.34", "I -1.59 2.75 6.88", "I -1.59 0.35 3.50", "I 0.49 3.95 3.49", "I -3.67 3.95 3.49"], "nearest_atoms_of_the_slab": ["S 0.00 0.00 0.00", "S 1.58 2.75 0.00", "S -4.77 2.75 0.00", "S -3.18 5.50 0.00", "S -0.01 5.50 0.00", "S -3.18 0.00 0.00", "S -1.59 2.75 0.01", "S 3.17 5.50 0.01", "S -1.59 -2.75 0.01", "S -6.35 5.50 0.01"]}}, "orbital_levels_from_the_vacuum_eV": {"about": "A thin slab's edges differ from a thick crystal's, and may be those of either face. An empty level within 1.2 eV of the vacuum is left out.", "r²SCAN+rVV10": {"clean_slab_over_the_whole_zone": {"highest_filled": -6.16, "lowest_empty": -4.4}, "free_adsorbate": {"highest_filled": -7.0, "lowest_empty": -4.37}, "clean_slab_on_the_mesh": {"highest_filled": -6.19, "lowest_empty": -4.34}, "with_the_adsorbate_on_the_mesh": {"highest_filled": -6.11, "lowest_empty": -4.4, "shares_of_those_on_the_adsorbate": [0.02, 0.96]}}, "HSE06": {"clean_slab_over_the_whole_zone": {"highest_filled": -6.38, "lowest_empty": -4.23}, "free_adsorbate": {"highest_filled": -7.4, "lowest_empty": -4.02}, "clean_slab_on_the_mesh": {"highest_filled": -6.44, "lowest_empty": -4.16}, "with_the_adsorbate_on_the_mesh": {"highest_filled": -6.4, "lowest_empty": -4.13, "shares_of_those_on_the_adsorbate": [0.02, 0.0]}}}, "runs_below": "They are those on the slab with its adsorbate, and any that ran out of memory. The references' had like inputs, and are left out with their warnings. The first steps were stopped after six on purpose, which the DFT code can call a failure.", "run_times": ["relaxations with a learned potential, and not DFT (53 atoms): 24 s on one shared H100.", "search for poses with the learned potential PET-MAD-S 1.6.0 and D3 (53 atoms): 464 s on 16 vCPUs (AMD EPYC).", "r²SCAN+rVV10 first steps from several poses in the DFT code, 3 runs (53 atoms): 289 to 1,541 s each on 8 vCPUs (AMD EPYC, Intel Xeon).", "r²SCAN+rVV10 relaxation (53 atoms): 141 s on 8 vCPUs (Intel Xeon).", "r²SCAN+rVV10 forces at displaced structures, for vibrations, in the DFT code (53 atoms): 1,052 s on 8 vCPUs (AMD EPYC).", "r²SCAN+rVV10 single point, 2 runs (53 atoms): 451 to 536 s each on 8 vCPUs (AMD EPYC).", "rev-vdW-DF2 and RPBE single points (53 atoms): 49 s on 8 vCPUs (AMD EPYC).", "HSE06 single point (53 atoms): 698 s on 8 vCPUs (AMD EPYC).", "run in the DFT code that needed more memory: 3,917 s on 8 vCPUs (Intel Xeon).", "ωB97M-V single point (53 atoms): 4,778 s on 16 vCPUs (Intel Xeon)."]}